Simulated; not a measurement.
{"formula": "AlVF5", "space_group": "Immm", "property": "electronic permittivity and Born charges", "method": {"name": "HSE06 perturbation theory, with the ions held, on the structure from r²SCAN+U (U = 1 eV on V), in its magnetic order", "program": "dft", "known_error": "In our tests of HSE06 on 15 magnetic insulators, beside four in which it gave no value or didn't finish, the electronic permittivity was typically 6% from the measured one, and no crystal's mean error was much over 10%, except in two compounds of Eu, whose values were 20 and 51% too high."}, "notes": ["The indices and the reflectance, at normal incidence, hold well below the gap and above the vibrations, and the polarisability is by Clausius and Mossotti's relation. A single permittivity is a mean over directions, and the single index and the reflectance follow from the mean electronic permittivity. The principal indices are listed lowest first, and the birefringence is their spread.", "Tensors have x along a and y in the plane of a and b, and a Born tensor is that of the atom at its site's listed position, with a row for each direction of the field. An element's sites are numbered in the structure's order.", "The structure's stability wasn't tested in HSE06.", "The remaining notes are on the crystal's structure and ground state.", "In our tests on five chlorides and bromides, the gap in r²SCAN with a U was up to 1.5 eV too narrow. We have tested no fluoride, whose gap may be several eV too narrow.", "r²SCAN+U can choose the wrong magnetic order, or give one to a crystal that really has none."], "caution": "The crystal's structure or ground state is in some doubt; see the notes after the results.", "values": {"electronic_permittivity": 2.07, "refractive_index": 1.44, "principal_refractive_indices": [1.439, 1.44, 1.442], "birefringence": 0.003, "reflectance_below_the_gap": 0.033, "electronic_polarisability_Å3_per_formula_unit": 5.26, "electronic_permittivity_tensor": [[2.08, 0, 0], [0, 2.07, 0], [0, 0, 2.07]], "born_charges_e": [{"site": "Al", "mean": 3.07, "tensor": [[2.96, 0, 0], [0, 3.14, 0], [0, 0, 3.11]]}, {"site": "V", "mean": 2.15, "tensor": [[2.38, 0, 0], [0, 1.77, 0], [0, 0, 2.3]]}, {"site": "F1", "mean": -1.07, "tensor": [[-1.61, 0, 0], [0, -0.89, 0], [0, 0, -0.71]]}, {"site": "F2", "mean": -1.04, "tensor": [[-1.19, 0, 0], [0, -1.34, 0], [0, 0, -0.59]]}, {"site": "F3", "mean": -1.04, "tensor": [[-0.67, 0, 0], [0, -0.68, 0], [0, 0, -1.76]]}]}, "structure": {"cell": {"a": 3.542, "b": 6.204, "c": 7.599}, "sites": [["Al", "2a", 0, 0, 0], ["V", "2c", 0.5, 0.5, 0], ["F", "2b", 0, 0.5, 0.5], ["F", "4g", 0, 0.2962, 0], ["F", "4i", 0, 0, 0.2329]], "relaxed_in": "r²SCAN+U (U = 1 eV on V)", "starting_structure": "a calculated one from the Alexandria database"}, "ground_state": {"method": "r²SCAN+U", "program": "dft", "energy_above_hull_meV_per_atom": 34, "magnetic_order": "ferromagnetic", "kind_of_order_is_decided_in_this_method": false}, "notes_on_the_results": {"notes": ["The remaining notes are on the crystal's structure and ground state.", "The magnetic order is undecided, since the lowest states are too close to rank with confidence."]}, "run_times": {"this_property": ["HSE06 single point (7 atoms, 32 k-points, spin-polarised): 12 s on 16 vCPUs (Intel Xeon).", "HSE06 DFPT permittivity and Born charges with their ground state (7 atoms, 32 k-points, further k-points of its own for the field's response, spin-polarised): 44 s on 16 vCPUs (Intel Xeon).", "Together these used 15 vCPU-minutes."]}}